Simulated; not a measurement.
{"formula": "YAgF4", "space_group": "I4_1md", "property": "orbital make-up of the electronic states", "method": {"name": "r²SCAN, with Löwdin's projections of the states", "program": "our DFT code", "known_error": "In our tests on 61 crystals, our DFT code and VASP agreed within 0.05 eV on a centre and 1 point on a share nine times in ten, but another choice of orbitals often changes a share by 10 to 60% of itself, and typically moves a centre by 0.1 eV, or by 0.3 for an early metal's d and 0.7 for a metal's p."}, "notes": ["Our DFT code projects the states on free atoms' orbitals, made orthogonal by Löwdin's method, and our own script averages over energy, so counts and shares are approximate.", "A shell's centre is the mean energy of the middle 80% of its filled states, over all its element's atoms, and its marks are the means around their 10% and 90% points. Its count includes its share of the bonds, so a formally empty shell has one too.", "What a shell has below the lowest energy that is counted, as in the 2s bands of N, O and F, is left out, so its count can be short.", "Energies are from the valence-band top, and states are counted down to −12 eV. A shell may have gaps between its marks, so its centre is a mean and needn't be a level. Weight in a distant band can pull a mark far out, and the centre too.", "The shares of the highest filled and the lowest empty state are means over any states that are degenerate with them. Those within 0.3 eV can differ, since a flatter band nearby can outweigh that state.", "The d shell of Y is wide enough to take in part of the neighbours' states, so its weight in the filled states can be too high.", "The remaining notes are on the crystal's structure and ground state.", "r²SCAN puts Cu's and Ag's filled d levels too high, so such a compound's gap is typically 1 to 2 eV too narrow, and can close."], "caution": "Some of these results are doubtful; see the notes after them.", "structure": {"cell": {"a": 7.39, "c": 7.483}, "sites": [["Ag", "4a", 0, 0, 0], ["Y", "4a", 0, 0, 0.4875], ["F", "8b", 0, 0.1977, 0.2816], ["F", "8b", 0, 0.2017, 0.709]], "relaxed_in": "r²SCAN", "starting_structure": "a calculated one from the Alexandria database"}, "values": {"filled_shells": {"Ag 4d": {"electrons_per_atom": 9.9, "centre_eV": -1.0, "lower_mark_eV": -2.6, "upper_mark_eV": -0.2}, "Y 4d": {"electrons_per_atom": 0.9, "centre_eV": -5.03, "lower_mark_eV": -5.7, "upper_mark_eV": -3.7}, "F 2p": {"electrons_per_atom": 5.6, "centre_eV": -4.34, "lower_mark_eV": -5.4, "upper_mark_eV": -3.2}}, "shares_within_0.3_eV_of_the_valence_band_top_percent": {"Ag 4d": 78, "F 2p": 17, "Y 4d": 1, "the rest": 4}, "shares_within_0.3_eV_of_the_conduction_band_bottom_percent": {"F 2p": 4, "Ag 4d": 3, "the rest": 93}, "shares_of_the_highest_filled_state_percent": {"Ag 4d": 76, "F 2p": 19, "Y 4d": 1, "the rest": 4}, "shares_of_the_lowest_empty_state_percent": {"Ag 4d": 3, "F 2p": 3, "the rest": 94}}, "ground_state": {"method": "r²SCAN", "program": "our DFT code", "energy_above_hull_meV_per_atom": 135, "magnetic_order": "none"}, "notes_on_the_results": {"notes": ["The rest of the states lies in shells that aren't named, such as most elements' outer s, or in no orbital, as between the atoms. At the conduction-band bottom it is so large that the named shells are a poor description. Most metals' empty p shells aren't projected on, so their neighbours' counts and shares take in part of that weight.", "The remaining notes are on the crystal's structure and ground state.", "The crystal lies 135 meV per atom above another structure of this formula, one built by analogy with a form of KGdF₄, in space group Pnma."]}, "run_times": {"this_property": ["Our DFT code, r²SCAN single point with density of states (12 atoms, 5×5×5 k-mesh, 11×11×11 k-mesh for the density of states): 28 s on 16 vCPUs (Intel Xeon)."]}}